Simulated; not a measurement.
{"formula": "Ni6Cu2Al", "space_group": "P4_2/mnm", "property": "plasma frequency and Fermi velocity", "method": {"name": "r²SCAN", "program": "The DFT code and BoltzTraP2 26.3.1", "known_error": "In our tests on 28 metals, its plasma frequencies missed the measured ones by 13% in the median and were mostly too high, most of all in the magnets Fe and FeSn, at 1.7 and 2.6 times the measured."}, "notes": ["BoltzTraP2 interpolated the bands from 1755 irreducible k-points. The sums over the Fermi surface are at 300 K, without spin–orbit coupling. The plasma frequency is Drude's, unscreened. All electrons are taken to have one mean free path λ, which isn't calculated. Correlations that make electrons heavier are left out.", "These are the figures of the magnetic order that is given, and can change much with that order."], "caution": "The crystal's structure or ground state is in some doubt; see the notes after the results.", "values": {"plasma_frequency_eV": 4.53, "rms_fermi_velocity_1e5_m_per_s": 3.22, "resistivity_times_mean_free_path_1e-16_ohm_m2": 10.0, "lowest_plasma_frequency_eV": 4.42, "highest_plasma_frequency_eV": 4.59, "resistivity_times_mean_free_path_along_best_axis_1e-16_ohm_m2": 9.94, "resistivity_times_mean_free_path_along_worst_axis_1e-16_ohm_m2": 10.1, "spin_polarisation_of_current_percent": 59}, "structure": {"cell": {"a": 7.433, "c": 3.545}, "sites": [["Ni", "4f", 0.3353, 0.3353, 0], ["Ni", "8i", 0.0029, 0.3364, 0], ["Cu", "4g", 0.3285, 0.6715, 0], ["Al", "2a", 0, 0, 0]], "relaxed_in": "r²SCAN", "starting_structure": "a calculated one from the Alexandria database"}, "ground_state": {"method": "r²SCAN", "program": "dft", "energy_above_hull_meV_per_atom": 63, "magnetic_order": "ferromagnetic"}, "notes_on_the_results": {"notes": ["The plasma frequency is 4.59 eV in the ab plane and 4.42 along c, with a root mean square of 4.53.", "The resistivity times λ is 10.1 × 10⁻¹⁶ Ω m² in the ab plane and 9.94 along c, with a harmonic mean of 10.0.", "The mean plasma frequency is 4.04 eV for the majority spin and 2.05 eV for the minority spin, which add in squares. In these sums the two spins have 0.21 and 0.62 states per eV and atom, with root-mean-square velocities of 5.75 and 1.68 × 10⁵ m/s. With one relaxation time, the current's spin polarisation is 59%, in favour of the majority spin.", "The remaining notes are on the crystal's structure and ground state.", "DFT often gives a metal weak moments that the real one lacks, so this one's may not be real."]}, "run_times": {"this_property": ["r²SCAN single point with band energies, 22 runs (18 atoms, 448 k-points, spin-polarised): from 35 s (bands at 233 k-points) to 1.9 min (bands at 160 k-points) on 16 vCPUs, summing to 28 min.", "BoltzTraP2, band interpolation and Boltzmann transport, 5 runs (18 atoms): from 14 s (26 bands, 54 irreducible k-points) to 37 s (31 bands, 1,755 irreducible k-points) on 4 vCPUs (AMD EPYC), summing to 1.8 min.", "Together these used 7.5 vCPU-hours."]}}